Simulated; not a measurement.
{"formula": "CeP2", "space_group": "Cc", "property": "Bader charges", "method": {"name": "r²SCAN, with Bader's analysis of the density", "program": "our DFT code", "known_error": "In our tests on over 100 crystals, our DFT code's and VASP's mean charges of an element differed by 0.01 e in the median, and by about 0.3 e at most, in perchlorates, where our DFT code's match a calculation with all the electrons."}, "notes": ["Sites are numbered by element in the order of the structure's list, and are given only where an element's atoms differ by 0.05 e or more.", "A Bader charge is not an oxidation state: in a salt it's usually smaller, and in an alloy it also counts how the atoms share the space.", "Our own script averages the atoms' charges, and gives any maximum of the density on a bond between two like atoms of a non-metal or metalloid to those atoms.", "The remaining notes are on the crystal's structure and ground state.", "r²SCAN leaves the 4f electron of trivalent Ce at the Fermi level, which can make an insulator a metal. A partly filled 4f shell has several states in r²SCAN, and a calculation can end in one that is up to 0.1 eV per atom above the lowest.", "In our tests on intermetallic compounds and pnictides of trivalent Ce, HSE06 closed so narrow a gap in about half, and widened it in most others. So the gap in r²SCAN can be too wide as well as too narrow, and the crystal may be a metal.", "r²SCAN can choose the wrong magnetic order, or give one to a crystal that really has none."], "caution": "The crystal's structure or ground state is in some doubt; see the notes after the results.", "values": {"mean_charges_e": {"Ce": 1.66, "P": -0.83}, "charges_of_unlike_sites_e": {"Ce1": 1.63, "Ce2": 1.65, "Ce3": 1.66, "Ce4": 1.68, "P1": -1.09, "P2": -0.7, "P3": -0.56, "P4": -0.56, "P5": -1.05, "P6": -0.53, "P7": -1.04, "P8": -1.09}, "mean_basin_volumes_Å3": {"Ce": 20.2, "P": 23.2}}, "structure": {"cell": {"a": 12.41, "b": 13.841, "c": 8.743, "beta": 134.76}, "sites": [["Ce", "4a", 0, 0.0417, 0], ["Ce", "4a", 0.0724, 0.2731, 0.2998], ["Ce", "4a", 0.2776, 0.3084, 0.9049], ["Ce", "4a", 0.395, 0.0388, 0.1986], ["P", "4a", 0.0985, 0.1216, 0.7922], ["P", "4a", 0.1897, 0.3715, 0.1393], ["P", "4a", 0.2095, 0.4667, 0.3726], ["P", "4a", 0.2162, 0.1277, 0.6858], ["P", "4a", 0.2906, 0.1301, 0.3876], ["P", "4a", 0.3624, 0.255, 0.3196], ["P", "4a", 0.3639, 0.3841, 0.6738], ["P", "4a", 0.4633, 0.1323, 0.9738]], "relaxed_in": "r²SCAN", "starting_structure": "a calculated one from the Materials Project"}, "ground_state": {"method": "r²SCAN", "program": "our DFT code", "energy_above_hull_meV_per_atom": 0, "magnetic_order": "ferromagnetic", "kind_of_order_is_decided_in_this_method": false}, "notes_on_the_results": {"notes": ["The remaining notes are on the crystal's structure and ground state.", "The magnetic order is undecided, since the lowest states are too close to rank with confidence."]}, "run_times": {"this_property": ["Our DFT code, r²SCAN single point with Bader charges (24 atoms, 180 k-points, spin-polarised): 27 min on 16 vCPUs (AMD EPYC)."]}}